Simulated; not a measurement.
{"material": "amorphous Ho₀.₉Ga₀.₁O₁.₅ on 3C-SiC", "family": "amorphous insulators on silicon, germanium and other cubic channels", "design": {"channel": "3C-SiC", "host": "Ho", "guest": "Ga", "share": 0.1, "nitrogen": 0}, "what": "one periodic stack of amorphous Ho₀.₉Ga₀.₁O₁.₅ and 3C-SiC(001), with two interfaces", "formula": "Ga3Ho27C60O65Si70", "method": "A stack is periodic, with two abrupt interfaces on 3C-SiC(001), and has no native oxide, interlayer, hydrogen or fixed charge. Both of the channel's faces end in Si. The insulator has just enough extra anions to take the electrons of the faces' cut bonds. The insulator was melted and quenched between the faces by the learned potential PET-MAD, with every mass set to 25 u, under restraints that keep the channel whole, its back bonds free of anions, the anions apart and the film unpolarised. Then r²SCAN relaxed it for up to about eight steps at one k-point, with the channel's inner planes held, and lined up the two sides by the potentials at their atoms. The insulator's edges are medians over 6 cells of the glass alone, which PET-MAD quenched and r²SCAN relaxed. They are from PBE0 with 1/ε∞ of exact exchange, in one snapshot of PET-MAD's zero-point and 300 K vibrations. The channel's edges are HSE06's at r²SCAN's lattice, with the valence edge raised as spin–orbit coupling raises r²SCAN's. The code is our DFT code, but for the channel's lattice and spin–orbit shift and the glass's ε∞, which are VASP's.", "check_against_measurements": {"summary": "This method failed its check, against internal photoemission from one group on 12 channels and photoemission from seven groups on silicon. Between channels, a change in the insulator's conduction edge over the channel's valence edge was 0.68 eV off (root mean square), where 0.5 was allowed and predicting no change gives 0.70. A change of insulator was 0.69 eV off for electrons, against 0.64, and 0.87 for holes, against 0.92. Without silica, both were about twice as far off as predicting no change. Against internal photoemission, the conduction edges of insulators other than silica lay 0.5 eV too low on silicon, on average, and 0.5 eV too high on germanium. Barriers for holes were 0.7 eV too high on average, and Al₂O₃'s and HfO₂'s on silicon 0.9 to 2.3 eV too high. Nine of the alloy channels weren't compared, SiGe among them. The channel's gap, which the barrier for electrons subtracts, is unchecked, as are the density, the permittivity and the bonds.", "properties": {}}, "known_limit": "Where our DFT code holds a lanthanide's 4f shell in the core, it uses pslibrary's PAW files with an added f projector. That projector was set by agreement with VASP, so a repeat in VASP isn't wholly independent.", "caveats": ["The potential feels no long-range field, and it sets where the ions near the interface end up, and so the interface's dipole. Melting eight pairs again in r²SCAN moved their mean barriers by up to 0.7 eV, and the standard errors leave that out.", "A stack has a gap if r²SCAN gives it over 0.3 eV at its one k-point. The others are averaged in, and the mean is unsound if they are the majority.", "The learned potential treated Ho as Y. DFT has Ho with its 4f shell in the core, so the edges leave out any 4f levels.", "By our own rule, a cell is partly crystallised if its cations' strongest Bragg peak is over half a perfect crystal's. Glassy ones have 0.15 to 0.4 of it, and some lie between.", "The hybrid's gaps of these glasses can miss those of real films by about 2 eV either way. Silica's is 9.9 eV against a measured 8.9 (Afanas'ev and Stesmans, 2000)."], "this_stack": {"electron_barrier_ev": 2.837, "hole_barrier_ev": 0.457, "r2scan_gap_at_one_k_point_ev": 2.095}, "mean_of_all_stacks": {"electron_barrier_ev": 2.491, "hole_barrier_ev": 0.804, "percent_with_a_gap": 100.0}, "partly_crystallised": false, "strongest_bragg_peak_of_the_cations": 0.441, "mean_atom_of_the_channel_faces": {"bonds_to_insulator_anions": 2.0, "bonds_to_insulator_cations": 0.0, "bonds_along_the_face": 0.0, "share_with_under_four_bonds": 0.0}, "largest_force_left_ev_angstrom": 0.078, "quench_ps": 13.8, "structure_from_learned_potential": {"lattice_angstrom": [[8.708, 4.354, 0.0], [-4.354, 8.708, 0.0], [0.0, 0.0, 29.024]], "sites_fractional": [["Si", 0.9692, 0.0008, 0.4542], ["Si", 0.331, 0.1112, 0.4526], ["Si", 0.1707, 0.3967, 0.4591], ["Si", 0.5247, 0.5018, 0.4546], ["Si", 0.415, 0.8028, 0.4509], ["Si", 0.6903, 0.8956, 0.4428], ["Si", 0.6132, 0.2044, 0.4431], ["Si", 0.8897, 0.2974, 0.4445], ["Si", 0.7977, 0.5981, 0.4414], ["Si", 0.0744, 0.7064, 0.4621], ["C", 0.2498, 0.2547, 0.418], ["C", 0.3536, 0.9532, 0.4149], ["C", 0.454, 0.6461, 0.4155], ["C", 0.5536, 0.3562, 0.412], ["C", 0.6509, 0.0507, 0.4085], ["C", 0.7474, 0.7496, 0.408], ["C", 0.8468, 0.4461, 0.4083], ["C", 0.9454, 0.1463, 0.4117], ["C", 0.0468, 0.8545, 0.4186], ["C", 0.1476, 0.5541, 0.4204], ["Si", 0.1016, 0.1987, 0.3765], ["Si", 0.1985, 0.9015, 0.378], ["Si", 0.2983, 0.599, 0.3788], ["Si", 0.3977, 0.3042, 0.3762], ["Si", 0.4978, 0.0004, 0.3735], ["Si", 0.5963, 0.6975, 0.3735], ["Si", 0.6984, 0.4004, 0.3722], ["Si", 0.801, 0.0992, 0.3725], ["Si", 0.903, 0.8016, 0.3748], ["Si", 0.0037, 0.5015, 0.3757], ["C", 0.15, 0.05, 0.3375], ["C", 0.45, 0.15, 0.3375], ["C", 0.35, 0.45, 0.3375], ["C", 0.65, 0.55, 0.3375], ["C", 0.55, 0.85, 0.3375], ["C", 0.85, 0.95, 0.3375], ["C", 0.75, 0.25, 0.3375], ["C", 0.05, 0.35, 0.3375], ["C", 0.95, 0.65, 0.3375], ["C", 0.25, 0.75, 0.3375], ["Si", 0.0, 0.0, 0.3], ["Si", 0.3, 0.1, 0.3], ["Si", 0.2, 0.4, 0.3], ["Si", 0.5, 0.5, 0.3], ["Si", 0.4, 0.8, 0.3], ["Si", 0.7, 0.9, 0.3], ["Si", 0.6, 0.2, 0.3], ["Si", 0.9, 0.3, 0.3], ["Si", 0.8, 0.6, 0.3], ["Si", 0.1, 0.7, 0.3], ["C", 0.25, 0.25, 0.2625], ["C", 0.35, 0.95, 0.2625], ["C", 0.45, 0.65, 0.2625], ["C", 0.55, 0.35, 0.2625], ["C", 0.65, 0.05, 0.2625], ["C", 0.75, 0.75, 0.2625], ["C", 0.85, 0.45, 0.2625], ["C", 0.95, 0.15, 0.2625], ["C", 0.05, 0.85, 0.2625], ["C", 0.15, 0.55, 0.2625], ["Si", 0.1, 0.2, 0.225], ["Si", 0.2, 0.9, 0.225], ["Si", 0.3, 0.6, 0.225], ["Si", 0.4, 0.3, 0.225], ["Si", 0.5, 1.0, 0.225], ["Si", 0.6, 0.7, 0.225], ["Si", 0.7, 0.4, 0.225], ["Si", 0.8, 0.1, 0.225], ["Si", 0.9, 0.8, 0.225], ["Si", 1.0, 0.5, 0.225], ["C", 0.15, 0.05, 0.1875], ["C", 0.45, 0.15, 0.1875], ["C", 0.35, 0.45, 0.1875], ["C", 0.65, 0.55, 0.1875], ["C", 0.55, 0.85, 0.1875], ["C", 0.85, 0.95, 0.1875], ["C", 0.75, 0.25, 0.1875], ["C", 0.05, 0.35, 0.1875], ["C", 0.95, 0.65, 0.1875], ["C", 0.25, 0.75, 0.1875], ["Si", 0.0, 0.0, 0.15], ["Si", 0.3, 0.1, 0.15], ["Si", 0.2, 0.4, 0.15], ["Si", 0.5, 0.5, 0.15], ["Si", 0.4, 0.8, 0.15], ["Si", 0.7, 0.9, 0.15], ["Si", 0.6, 0.2, 0.15], ["Si", 0.9, 0.3, 0.15], ["Si", 0.8, 0.6, 0.15], ["Si", 0.1, 0.7, 0.15], ["C", 0.25, 0.25, 0.1125], ["C", 0.35, 0.95, 0.1125], ["C", 0.45, 0.65, 0.1125], ["C", 0.55, 0.35, 0.1125], ["C", 0.65, 0.05, 0.1125], ["C", 0.75, 0.75, 0.1125], ["C", 0.85, 0.45, 0.1125], ["C", 0.95, 0.15, 0.1125], ["C", 0.05, 0.85, 0.1125], ["C", 0.15, 0.55, 0.1125], ["Si", 0.1014, 0.2036, 0.0763], ["Si", 0.1969, 0.8992, 0.0758], ["Si", 0.297, 0.5978, 0.072], ["Si", 0.4041, 0.3013, 0.0728], ["Si", 0.5023, 0.9981, 0.0764], ["Si", 0.5999, 0.6971, 0.0764], ["Si", 0.6957, 0.3995, 0.0743], ["Si", 0.7976, 0.1008, 0.0759], ["Si", 0.9014, 0.799, 0.0761], ["Si", 0.0039, 0.5025, 0.0739], ["C", 0.1494, 0.0534, 0.0402], ["C", 0.4576, 0.1441, 0.0371], ["C", 0.3548, 0.4483, 0.0305], ["C", 0.648, 0.5513, 0.0376], ["C", 0.5494, 0.8465, 0.0397], ["C", 0.8498, 0.9501, 0.0398], ["C", 0.7446, 0.2477, 0.0354], ["C", 0.0571, 0.3507, 0.0359], ["C", 0.9511, 0.6533, 0.0358], ["C", 0.2384, 0.7523, 0.0347], ["Si", 0.9944, 0.0184, 0.0048], ["Si", 0.3035, 0.0899, 0.0052], ["Si", 0.2108, 0.3735, 0.9928], ["Si", 0.5039, 0.5293, 0.9931], ["Si", 0.3946, 0.8069, 0.0041], ["Si", 0.7061, 0.8799, 0.0047], ["Si", 0.6065, 0.1688, 0.9951], ["Si", 0.9001, 0.3046, 0.0042], ["Si", 0.799, 0.5956, 0.002], ["Si", 0.0787, 0.7305, 0.993], ["O", 0.4878, 0.0726, 0.6629], ["O", 0.6634, 0.011, 0.9729], ["Ho", 0.3256, 0.022, 0.714], ["O", 0.94, 0.1589, 0.9751], ["O", 0.9848, 0.3842, 0.7528], ["Ho", 0.8869, 0.7549, 0.5757], ["O", 0.5818, 0.4834, 0.9481], ["O", 0.5633, 0.6491, 0.595], ["O", 0.8493, 0.6555, 0.8765], ["O", 0.6318, 0.2839, 0.7428], ["Ho", 0.4809, 0.0196, 0.9029], ["O", 0.1341, 0.8074, 0.8532], ["O", 0.722, 0.9116, 0.584], ["O", 0.4563, 0.5067, 0.6991], ["O", 0.0549, 0.6685, 0.9416], ["O", 0.046, 0.8903, 0.9746], ["Ho", 0.3498, 0.6154, 0.5567], ["Ga", 0.1354, 0.2656, 0.7566], ["Ho", 0.5258, 0.8733, 0.625], ["O", 0.7112, 0.4424, 0.6472], ["O", 0.5746, 0.2159, 0.9436], ["O", 0.2716, 0.1003, 0.5033], ["O", 0.138, 0.5153, 0.8495], ["O", 0.4518, 0.92, 0.7706], ["O", 0.0315, 0.37, 0.6458], ["O", 0.148, 0.5805, 0.6981], ["Ho", 0.643, 0.5481, 0.877], ["O", 0.485, 0.1617, 0.4749], ["O", 0.9031, 0.2184, 0.5846], ["O", 0.0127, 0.0567, 0.5033], ["O", 0.1798, 0.4381, 0.9437], ["O", 0.2612, 0.2187, 0.9734], ["Ga", 0.9787, 0.7844, 0.8908], ["O", 0.6731, 0.5582, 0.4753], ["O", 0.9248, 0.7136, 0.647], ["O", 0.0951, 0.9474, 0.6918], ["Ho", 0.4617, 0.7216, 0.7364], ["Ho", 0.1592, 0.7669, 0.6485], ["O", 0.3547, 0.9514, 0.9745], ["Ho", 0.6441, 0.2283, 0.6684], ["Ho", 0.1032, 0.0394, 0.8493], ["O", 0.7511, 0.2466, 0.4749], ["Ho", 0.1811, 0.9393, 0.5439], ["O", 0.2246, 0.4238, 0.5113], ["O", 0.5879, 0.6378, 0.7995], ["O", 0.782, 0.9639, 0.7683], ["Ho", 0.662, 0.4472, 0.568], ["Ho", 0.2552, 0.4188, 0.6563], ["O", 0.0144, 0.3443, 0.4777], ["O", 0.0491, 0.115, 0.7816], ["O", 0.4346, 0.676, 0.9732], ["O", 0.2163, 0.2237, 0.7001], ["O", 0.4382, 0.4642, 0.8561], ["O", 0.6376, 0.747, 0.6827], ["O", 0.9199, 0.9637, 0.8886], ["O", 0.2846, 0.3106, 0.7923], ["O", 0.8169, 0.9407, 0.4754], ["Ho", 0.635, 0.8731, 0.8145], ["O", 0.9143, 0.6822, 0.7435], ["O", 0.3288, 0.8287, 0.5876], ["Ho", 0.4744, 0.4252, 0.7772], ["O", 0.2076, 0.2178, 0.5941], ["O", 0.0767, 0.759, 0.5159], ["O", 0.4743, 0.456, 0.5055], ["O", 0.4238, 0.4247, 0.6004], ["O", 0.313, 0.7598, 0.4909], ["O", 0.03, 0.2415, 0.8801], ["O", 0.6085, 0.2233, 0.5687], ["O", 0.3038, 0.1069, 0.8739], ["Ho", 0.2636, 0.3295, 0.8722], ["O", 0.3097, 0.6229, 0.7807], ["Ho", 0.038, 0.1353, 0.6435], ["Ho", 0.8269, 0.1789, 0.763], ["O", 0.4963, 0.808, 0.8773], ["O", 0.7772, 0.3722, 0.8734], ["O", 0.9246, 0.6353, 0.4724], ["O", 0.8627, 0.5324, 0.5625], ["Ho", 0.9184, 0.5183, 0.6848], ["O", 0.8582, 0.4493, 0.9747], ["O", 0.7528, 0.7412, 0.975], ["O", 0.1768, 0.5715, 0.5994], ["Ho", 0.3841, 0.2605, 0.5514], ["O", 0.0353, 0.9254, 0.5979], ["O", 0.6475, 0.0651, 0.8568], ["Ga", 0.5813, 0.5779, 0.6559], ["Ho", 0.0878, 0.5859, 0.7748], ["Ho", 0.9772, 0.4671, 0.8968], ["O", 0.8353, 0.1253, 0.6885], ["Ho", 0.8674, 0.8642, 0.7065], ["O", 0.5602, 0.8553, 0.4751], ["Ho", 0.3229, 0.6738, 0.8521], ["Ho", 0.7833, 0.0907, 0.5462], ["O", 0.3568, 0.8247, 0.6806], ["Ho", 0.0394, 0.3931, 0.5688], ["Ho", 0.8032, 0.1619, 0.898]]}, "structure_after_r2scan": {"lattice_angstrom": [[8.708, 4.354, 0.0], [-4.354, 8.708, 0.0], [0.0, 0.0, 29.024]], "sites_fractional": [["Si", 0.9715, 0.0002, 0.4549], ["Si", 0.3301, 0.1072, 0.4515], ["Si", 0.1728, 0.393, 0.4593], ["Si", 0.5264, 0.5004, 0.4547], ["Si", 0.4153, 0.8, 0.451], ["Si", 0.691, 0.8953, 0.4427], ["Si", 0.6133, 0.2035, 0.4433], ["Si", 0.8898, 0.2971, 0.4448], ["Si", 0.7994, 0.5989, 0.4418], ["Si", 0.0772, 0.706, 0.4626], ["C", 0.25, 0.2527, 0.4175], ["C", 0.3543, 0.9505, 0.4143], ["C", 0.4552, 0.6448, 0.4151], ["C", 0.5546, 0.3553, 0.4118], ["C", 0.6511, 0.0502, 0.4084], ["C", 0.7484, 0.7495, 0.4079], ["C", 0.8475, 0.4464, 0.4085], ["C", 0.946, 0.146, 0.412], ["C", 0.0482, 0.8541, 0.4187], ["C", 0.149, 0.5524, 0.4209], ["Si", 0.1014, 0.1983, 0.3767], ["Si", 0.1989, 0.9008, 0.3782], ["Si", 0.2989, 0.5985, 0.3792], ["Si", 0.3983, 0.3037, 0.3765], ["Si", 0.4983, 1.0, 0.3737], ["Si", 0.5972, 0.6973, 0.3738], ["Si", 0.6992, 0.4008, 0.3726], ["Si", 0.8014, 0.099, 0.3729], ["Si", 0.9037, 0.8017, 0.3753], ["Si", 0.0042, 0.5012, 0.3763], ["C", 0.15, 0.05, 0.3375], ["C", 0.45, 0.15, 0.3375], ["C", 0.35, 0.45, 0.3375], ["C", 0.65, 0.55, 0.3375], ["C", 0.55, 0.85, 0.3375], ["C", 0.85, 0.95, 0.3375], ["C", 0.75, 0.25, 0.3375], ["C", 0.05, 0.35, 0.3375], ["C", 0.95, 0.65, 0.3375], ["C", 0.25, 0.75, 0.3375], ["Si", 0.0, 0.0, 0.3], ["Si", 0.3, 0.1, 0.3], ["Si", 0.2, 0.4, 0.3], ["Si", 0.5, 0.5, 0.3], ["Si", 0.4, 0.8, 0.3], ["Si", 0.7, 0.9, 0.3], ["Si", 0.6, 0.2, 0.3], ["Si", 0.9, 0.3, 0.3], ["Si", 0.8, 0.6, 0.3], ["Si", 0.1, 0.7, 0.3], ["C", 0.25, 0.25, 0.2625], ["C", 0.35, 0.95, 0.2625], ["C", 0.45, 0.65, 0.2625], ["C", 0.55, 0.35, 0.2625], ["C", 0.65, 0.05, 0.2625], ["C", 0.75, 0.75, 0.2625], ["C", 0.85, 0.45, 0.2625], ["C", 0.95, 0.15, 0.2625], ["C", 0.05, 0.85, 0.2625], ["C", 0.15, 0.55, 0.2625], ["Si", 0.1, 0.2, 0.225], ["Si", 0.2, 0.9, 0.225], ["Si", 0.3, 0.6, 0.225], ["Si", 0.4, 0.3, 0.225], ["Si", 0.5, 1.0, 0.225], ["Si", 0.6, 0.7, 0.225], ["Si", 0.7, 0.4, 0.225], ["Si", 0.8, 0.1, 0.225], ["Si", 0.9, 0.8, 0.225], ["Si", 1.0, 0.5, 0.225], ["C", 0.15, 0.05, 0.1875], ["C", 0.45, 0.15, 0.1875], ["C", 0.35, 0.45, 0.1875], ["C", 0.65, 0.55, 0.1875], ["C", 0.55, 0.85, 0.1875], ["C", 0.85, 0.95, 0.1875], ["C", 0.75, 0.25, 0.1875], ["C", 0.05, 0.35, 0.1875], ["C", 0.95, 0.65, 0.1875], ["C", 0.25, 0.75, 0.1875], ["Si", 0.0, 0.0, 0.15], ["Si", 0.3, 0.1, 0.15], ["Si", 0.2, 0.4, 0.15], ["Si", 0.5, 0.5, 0.15], ["Si", 0.4, 0.8, 0.15], ["Si", 0.7, 0.9, 0.15], ["Si", 0.6, 0.2, 0.15], ["Si", 0.9, 0.3, 0.15], ["Si", 0.8, 0.6, 0.15], ["Si", 0.1, 0.7, 0.15], ["C", 0.25, 0.25, 0.1125], ["C", 0.35, 0.95, 0.1125], ["C", 0.45, 0.65, 0.1125], ["C", 0.55, 0.35, 0.1125], ["C", 0.65, 0.05, 0.1125], ["C", 0.75, 0.75, 0.1125], ["C", 0.85, 0.45, 0.1125], ["C", 0.95, 0.15, 0.1125], ["C", 0.05, 0.85, 0.1125], ["C", 0.15, 0.55, 0.1125], ["Si", 0.1017, 0.2038, 0.0759], ["Si", 0.1965, 0.8994, 0.0755], ["Si", 0.2975, 0.598, 0.0715], ["Si", 0.404, 0.3014, 0.0722], ["Si", 0.5024, 0.9984, 0.0761], ["Si", 0.5997, 0.6969, 0.0761], ["Si", 0.6957, 0.3995, 0.074], ["Si", 0.7977, 0.1007, 0.0757], ["Si", 0.9014, 0.7992, 0.0759], ["Si", 0.0039, 0.5021, 0.0737], ["C", 0.1491, 0.0533, 0.0399], ["C", 0.4578, 0.1442, 0.0366], ["C", 0.3547, 0.4488, 0.0301], ["C", 0.6481, 0.5509, 0.0373], ["C", 0.5491, 0.8466, 0.0398], ["C", 0.8496, 0.9502, 0.0397], ["C", 0.745, 0.2474, 0.0355], ["C", 0.0572, 0.3508, 0.0357], ["C", 0.9508, 0.653, 0.0363], ["C", 0.2389, 0.753, 0.0347], ["Si", 0.994, 0.0177, 0.0044], ["Si", 0.3034, 0.0903, 0.0047], ["Si", 0.2109, 0.3745, 0.9921], ["Si", 0.5048, 0.5297, 0.9924], ["Si", 0.3949, 0.8078, 0.0037], ["Si", 0.7054, 0.8805, 0.0047], ["Si", 0.6078, 0.1687, 0.9945], ["Si", 0.9003, 0.3044, 0.0041], ["Si", 0.7995, 0.5958, 0.0018], ["Si", 0.0785, 0.7289, 0.9937], ["O", 0.5036, 0.0523, 0.6633], ["O", 0.6613, 0.0102, 0.9729], ["Ho", 0.3371, 0.0025, 0.7114], ["O", 0.9397, 0.1588, 0.9748], ["O", 0.9925, 0.3586, 0.7476], ["Ho", 0.8978, 0.7411, 0.5763], ["O", 0.5814, 0.4861, 0.9469], ["O", 0.5663, 0.6304, 0.5968], ["O", 0.849, 0.6631, 0.8786], ["O", 0.6407, 0.2697, 0.7446], ["Ho", 0.4822, 0.0228, 0.9011], ["O", 0.1459, 0.8205, 0.8625], ["O", 0.7303, 0.8936, 0.5826], ["O", 0.4692, 0.494, 0.7012], ["O", 0.0505, 0.6646, 0.9432], ["O", 0.0456, 0.8886, 0.9746], ["Ho", 0.3545, 0.6025, 0.5565], ["Ga", 0.1464, 0.2445, 0.7537], ["Ho", 0.536, 0.8549, 0.6245], ["O", 0.7187, 0.4234, 0.6473], ["O", 0.5825, 0.2167, 0.9425], ["O", 0.2711, 0.0892, 0.5016], ["O", 0.139, 0.5247, 0.8491], ["O", 0.467, 0.9141, 0.7679], ["O", 0.0473, 0.3498, 0.6435], ["O", 0.1619, 0.5584, 0.6955], ["Ho", 0.6447, 0.5525, 0.8759], ["O", 0.4825, 0.1612, 0.4739], ["O", 0.9097, 0.201, 0.5849], ["O", 0.0154, 0.0498, 0.5048], ["O", 0.1798, 0.4373, 0.9425], ["O", 0.2614, 0.2194, 0.9733], ["Ga", 0.9795, 0.7919, 0.8931], ["O", 0.674, 0.5585, 0.4748], ["O", 0.9368, 0.6959, 0.6473], ["O", 0.1053, 0.9283, 0.6916], ["Ho", 0.4777, 0.7128, 0.7363], ["Ho", 0.1706, 0.7491, 0.6476], ["O", 0.3554, 0.9523, 0.9739], ["Ho", 0.6524, 0.213, 0.6718], ["Ho", 0.1072, 0.0452, 0.8525], ["O", 0.7515, 0.2454, 0.4749], ["Ho", 0.188, 0.9359, 0.5463], ["O", 0.2287, 0.4106, 0.5117], ["O", 0.5987, 0.6327, 0.799], ["O", 0.7968, 0.9475, 0.7683], ["Ho", 0.6651, 0.4315, 0.5695], ["Ho", 0.2664, 0.4009, 0.6551], ["O", 0.0155, 0.343, 0.4775], ["O", 0.0624, 0.1004, 0.7826], ["O", 0.4353, 0.6769, 0.9732], ["O", 0.2319, 0.2046, 0.6985], ["O", 0.4391, 0.4693, 0.8547], ["O", 0.6511, 0.7329, 0.6826], ["O", 0.9206, 0.9722, 0.8897], ["O", 0.277, 0.3323, 0.7894], ["O", 0.8173, 0.9417, 0.4751], ["Ho", 0.6408, 0.8732, 0.8143], ["O", 0.9358, 0.6565, 0.7424], ["O", 0.336, 0.8138, 0.5877], ["Ho", 0.4846, 0.4211, 0.7773], ["O", 0.2173, 0.1789, 0.5916], ["O", 0.0809, 0.7564, 0.5168], ["O", 0.477, 0.4528, 0.5054], ["O", 0.4256, 0.4069, 0.599], ["O", 0.316, 0.7526, 0.4912], ["O", 0.0307, 0.2486, 0.8789], ["O", 0.6117, 0.2101, 0.565], ["O", 0.3097, 0.1193, 0.8723], ["Ho", 0.2628, 0.3394, 0.8705], ["O", 0.3162, 0.6301, 0.7798], ["Ho", 0.0461, 0.1158, 0.6418], ["Ho", 0.8405, 0.1632, 0.7614], ["O", 0.4964, 0.8133, 0.875], ["O", 0.779, 0.3798, 0.8735], ["O", 0.9259, 0.6371, 0.4729], ["O", 0.868, 0.5161, 0.5634], ["Ho", 0.9329, 0.4982, 0.6827], ["O", 0.8584, 0.4487, 0.9747], ["O", 0.7527, 0.7419, 0.9757], ["O", 0.1826, 0.5548, 0.5985], ["Ho", 0.3876, 0.2469, 0.5493], ["O", 0.0422, 0.9088, 0.5993], ["O", 0.6512, 0.0652, 0.8564], ["Ga", 0.5939, 0.5634, 0.6575], ["Ho", 0.108, 0.5511, 0.7712], ["Ho", 0.9777, 0.4747, 0.8966], ["O", 0.8454, 0.1154, 0.6888], ["Ho", 0.8872, 0.8407, 0.7084], ["O", 0.5607, 0.8546, 0.4745], ["Ho", 0.3217, 0.681, 0.8505], ["Ho", 0.7854, 0.0775, 0.5464], ["O", 0.3686, 0.8061, 0.6797], ["Ho", 0.0421, 0.3783, 0.5683], ["Ho", 0.8027, 0.169, 0.8972]]}, "definitions": "The barrier for holes is the channel's valence edge less the insulator's, and that for electrons is the insulator's conduction edge less the channel's. By our own rule, the glass's valence edge passes over one filled level for every 20 anions, which in oxides usually puts it 0.2 to 0.7 eV under the highest, and with nitrogen can put it further. Its conduction edge passes over up to as many empty levels that are spread over fewer than ten atoms.", "run_times": ["r²SCAN and HSE06 on the channel's crystal in our DFT code (8 atoms): 9 s on 16 vCPUs (AMD EPYC).", "melt, quench and vibrations of the glass with PET-MAD, 6 runs (100 atoms): 1,534 to 1,810 s each on 4 vCPUs (AMD EPYC).", "r²SCAN relaxation of the glass in our DFT code, 6 runs (100 atoms): 187 to 495 s each on 16 vCPUs (AMD EPYC, Intel Xeon).", "levels of the glass in our DFT code, once with HSE06 and twice with dielectric-dependent PBE0, 6 runs (100 atoms): 275 to 605 s each on 16 vCPUs (AMD EPYC, Intel Xeon).", "melt and quench of the insulator on the channel with PET-MAD, 10 runs (225 atoms): 624 to 1,471 s each on 16 vCPUs (AMD EPYC, Intel Xeon).", "r²SCAN relaxation of the stack in our DFT code, 10 runs (225 atoms): 90 to 294 s each on 16 vCPUs (AMD EPYC, Intel Xeon)."]}